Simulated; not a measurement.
{"series": "Sn on C's site in different crystals", "what_changes": "the host, in order of its band gap", "about": "These values are gathered from the members' own records, and the series may have further members that aren't given here. A pair of members is compared in the methods that have both. The methods disagree on it if two put it in opposite orders, each by more than any stated margin, and it's otherwise too close to tell if one is within that margin. Signs are counted likewise. A percentage is null where the mean size is within the margin. Agreement between methods doesn't show that they're right.", "quantities": [{"quantity": "the donor level, at which it stops being positive, in eV below the conduction-band bottom", "methods_and_checks": ["Each member is one guest atom in a supercell at one k-point, corrected for the cell's size, and usually by a larger cell in r²SCAN, which in narrow gaps has four. With VASP its structures were searched for in PBEsol and relaxed in r²SCAN, with rVV10 where that is named. The hybrids HSE06 and DD-RSH-CAM, in our DFT code, start mainly from those and from each other's, and r²SCAN's levels are set against HSE06's band edges, so the three aren't independent. Spin–orbit coupling is left out. Where an element has several sites, members may be on different ones. A value that isn't settled is left out, and the members' own records have further doubts. On 104 measured levels r²SCAN was 14% of the gap off on average, which passed our mark. It missed on 3d metals on a site and in Ge. On 105 measured levels HSE06 was 13% of the gap off on average, which passed our mark. It missed on 3d metals on a site, on interstitials and in Ge. On 98 measured levels DD-RSH-CAM was 16% of the gap off on average, which passed our mark. It missed on 3d metals on a site, on interstitials, in Ge, on single acceptors, on interstitial hydrogen and on 3d metals. The tests of the method as it's run here weren't blind: the calculation, and our rules for which values count, were refined after results on those cases had been seen, though nothing was fitted to them. In earlier blind tests against measurement, all three passed our mark on hydrogen and missed it on single donors, and r²SCAN passed it on 3d metals and missed it on single acceptors. A level in the gap is never negative, so the tally of signs says nothing here."], "members": [{"member": "SiC (F-43m)", "r²SCAN": 1.11, "HSE06": 1.3, "DD-RSH-CAM": 1.34}, {"member": "SiC (P6_3mc)", "r²SCAN": 2.03, "HSE06": 2.24, "DD-RSH-CAM": 2.26}, {"member": "B4C (Cm)", "note": "None is counted, though there may be one, in r²SCAN.", "HSE06": 3.69, "DD-RSH-CAM": 3.77}, {"member": "C (Fd-3m)", "note": "None is counted, though there may be one, in r²SCAN. At a charge of +1 the larger supercell gave no usable energy for its lowest state.", "HSE06": 5.11, "DD-RSH-CAM": 5.17}, {"member": "Si2CN4 (Aea2)", "note": "It is (+2/0) in HSE06. It rests on a trapped carrier's orbital in r²SCAN.", "r²SCAN": 4.87, "HSE06": 5.04, "DD-RSH-CAM": 5.7}], "agreement": {"margin": 0.05, "all methods": {"on_each_member's_sign": {"agree": 5, "disagree": 0}, "on_each_pair's_order": {"agree": 9, "disagree": 1}}, "DD-RSH-CAM against HSE06": {"on_each_member's_sign": {"agree": 5, "disagree": 0}, "on_each_pair's_order": {"agree": 9, "disagree": 1}, "mean_difference": 0.172, "mean_absolute_difference_as_percent_of_the_mean_size": 4.9, "mean_absolute_difference_in_changes_between_members_as_percent_of_their_mean_size": 12.7}, "r²SCAN against HSE06": {"on_each_member's_sign": {"agree": 3, "disagree": 0}, "on_each_pair's_order": {"agree": 3, "disagree": 0}, "mean_difference": -0.19, "mean_absolute_difference_as_percent_of_the_mean_size": 6.6, "mean_absolute_difference_in_changes_between_members_as_percent_of_their_mean_size": 1.1}}}, {"quantity": "the acceptor level, at which it turns negative, in eV above the valence-band top", "methods_and_checks": ["Each member is one guest atom in a supercell at one k-point, corrected for the cell's size, and usually by a larger cell in r²SCAN, which in narrow gaps has four. With VASP its structures were searched for in PBEsol and relaxed in r²SCAN, with rVV10 where that is named. The hybrids HSE06 and DD-RSH-CAM, in our DFT code, start mainly from those and from each other's, and r²SCAN's levels are set against HSE06's band edges, so the three aren't independent. Spin–orbit coupling is left out. Where an element has several sites, members may be on different ones. A value that isn't settled is left out, and the members' own records have further doubts. On 104 measured levels r²SCAN was 14% of the gap off on average, which passed our mark. It missed on 3d metals on a site and in Ge. On 105 measured levels HSE06 was 13% of the gap off on average, which passed our mark. It missed on 3d metals on a site, on interstitials and in Ge. On 98 measured levels DD-RSH-CAM was 16% of the gap off on average, which passed our mark. It missed on 3d metals on a site, on interstitials, in Ge, on single acceptors, on interstitial hydrogen and on 3d metals. The tests of the method as it's run here weren't blind: the calculation, and our rules for which values count, were refined after results on those cases had been seen, though nothing was fitted to them. In earlier blind tests against measurement, all three passed our mark on hydrogen and missed it on single donors, and r²SCAN passed it on 3d metals and missed it on single acceptors. A level in the gap is never negative, so the tally of signs says nothing here."], "members": [{"member": "SiC (F-43m)", "note": "None was found in each method."}, {"member": "SiC (P6_3mc)", "note": "None was found in each method."}, {"member": "B4C (Cm)", "note": "It is (0/−2) in each method.", "r²SCAN": 3.6, "HSE06": 3.55, "DD-RSH-CAM": 3.62}, {"member": "C (Fd-3m)", "note": "None was found in HSE06 and DD-RSH-CAM. None is counted, though there may be one, in r²SCAN. At a charge of +1 the larger supercell gave no usable energy for its lowest state."}, {"member": "Si2CN4 (Aea2)", "r²SCAN": 2.77, "HSE06": 2.75, "DD-RSH-CAM": 3.55}], "agreement": {"margin": 0.05, "all methods": {"on_each_member's_sign": {"agree": 2, "disagree": 0}, "on_each_pair's_order": {"agree": 1, "disagree": 0}}, "HSE06 against r²SCAN": {"on_each_member's_sign": {"agree": 2, "disagree": 0}, "on_each_pair's_order": {"agree": 1, "disagree": 0}, "mean_difference": -0.035, "mean_absolute_difference_as_percent_of_the_mean_size": 1.1, "mean_absolute_difference_in_changes_between_members_as_percent_of_their_mean_size": 3.6}, "DD-RSH-CAM against r²SCAN": {"on_each_member's_sign": {"agree": 2, "disagree": 0}, "on_each_pair's_order": {"agree": 1, "disagree": 0}, "mean_difference": 0.4, "mean_absolute_difference_as_percent_of_the_mean_size": 12.6, "mean_absolute_difference_in_changes_between_members_as_percent_of_their_mean_size": 91.6}}}, {"quantity": "formation energy from the elements at 0 K, with the Fermi level in mid-gap, in eV", "methods_and_checks": ["The guest comes from its element at 0 K, and any atom that it replaces returns to its own, so no compound limits their chemical potentials. The Fermi level is in the middle of HSE06's gap, and each method has its own lowest charge there. The elements have r²SCAN's structures and magnetic orders in each method, but for weak moments and moves worth under 0.05 eV, and any change that r²SCAN found in a larger supercell is added in each. Unless it's noted otherwise, the r²SCAN and rev-vdW-DF2 values are VASP's, shifted by our DFT code's difference from it on single points in r²SCAN. The HSE06 value comes from the same code and supercells as its levels, with no dispersion forces. The rev-vdW-DF2 value comes from single points in VASP on r²SCAN's structures and spins, at each charge within 0.5 eV of the lowest in r²SCAN. HSE06's and rev-vdW-DF2's formation energies haven't been checked against measurements."], "members": [{"member": "SiC (F-43m)", "note": "The charge in mid-gap is +1 in r²SCAN, 0 in HSE06, 0 in rev-vdW-DF2.", "r²SCAN": 8.43, "HSE06": 8.15, "rev-vdW-DF2": 8.03}, {"member": "SiC (P6_3mc)", "r²SCAN": 8.5, "HSE06": 8.22, "rev-vdW-DF2": 8.1}, {"member": "B4C (Cm)", "r²SCAN": 6.22, "HSE06": 6.06, "rev-vdW-DF2": 5.98}, {"member": "C (Fd-3m)", "note": "At a charge of +1 the larger supercell gave no usable energy for its lowest state.", "r²SCAN": 13.74, "HSE06": 13.45, "rev-vdW-DF2": 13.45}, {"member": "Si2CN4 (Aea2)", "r²SCAN": 4.19, "rev-vdW-DF2": 3.89}], "agreement": {"margin": 0.1, "all methods": {"on_each_member's_sign": {"agree": 5, "disagree": 0}, "on_each_pair's_order": {"agree": 9, "disagree": 0, "too_close_to_tell": 1}}, "rev-vdW-DF2 against r²SCAN": {"on_each_member's_sign": {"agree": 5, "disagree": 0}, "on_each_pair's_order": {"agree": 9, "disagree": 0, "too_close_to_tell": 1}, "mean_difference": -0.326, "mean_absolute_difference_as_percent_of_the_mean_size": 4.0, "mean_absolute_difference_in_changes_between_members_as_percent_of_their_mean_size": 2.0}, "HSE06 against r²SCAN": {"on_each_member's_sign": {"agree": 4, "disagree": 0}, "on_each_pair's_order": {"agree": 5, "disagree": 0, "too_close_to_tell": 1}, "mean_difference": -0.252, "mean_absolute_difference_as_percent_of_the_mean_size": 2.7, "mean_absolute_difference_in_changes_between_members_as_percent_of_their_mean_size": 1.7}}}]}